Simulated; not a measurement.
{"formula": "CoCrO4H2", "space_group": "P-3m1", "property": "relaxed structure and formation energy", "method": {"name": "r²SCAN+U (U = 2.3 eV on Co and 1 eV on Cr)", "program": "dft", "known_error": "On oxides and halides with a U in our tests, it missed measured formation enthalpies by 0.03 eV per atom and volumes by 1% on average. Its competing phases and elements may have used any of our builds. Put on one zero, their energies agreed within 0.13 meV per atom in nine of ten, but about one magnetic run in fifty ended in another state."}, "notes": ["A learned potential took the relaxation's first steps, and DFT finished it. No distortion of lower symmetry was looked for, except any that an order of spins or orbitals brings, so the crystal may be unstable against one.", "The hull is built from a list of measured and predicted phases of these elements, in the same method. Most of those were relaxed by a learned potential and then loosely by DFT, which in a few left the potential's cell as it was.", "The energies of the metals with a U, and of O₂, F₂ and Cl₂, each have a shift that is fitted to measured formation enthalpies.", "The formation energy leaves out zero-point energy, which matters with so much hydrogen.", "A label such as O1 counts that element's sites, in the structure's order.", "Through its 6 O, Co shares edges with 6 Co. Through its 6 O, Cr shares edges with 6 Cr.", "The formation energy is relative to Co's fitted energy, Cr's fitted energy, O₂'s fitted energy and H₂ molecules.", "Our list of phases has no other structure of this formula, so none was compared.", "Its gap is called direct or indirect in the zone of the magnetic cell, which is 4 times as large as the crystal's primitive cell and folds its bands.", "In our tests on oxides, the gap in r²SCAN with a U missed measured ones by 0.5 eV on average, and was about as often too wide as too narrow.", "r²SCAN+U can choose the wrong magnetic order, or give one to a crystal that really has none."], "caution": "Some of these results are doubtful; see the notes after them.", "structure": {"cell": {"a": 2.911, "c": 8.741}, "sites": [["Co", "1a", 0, 0, 0], ["Cr", "1b", 0, 0, 0.5], ["O", "2d", "1/3", "2/3", 0.1071], ["O", "2d", "1/3", "2/3", 0.3815], ["H", "2d", "1/3", "2/3", 0.2431]], "relaxed_in": "r²SCAN+U (U = 2.3 eV on Co and 1 eV on Cr)", "before_relaxation": {"source": "a calculated one from the Open Quantum Materials Database", "space_group": "P-3m1", "cell": {"a": 2.934, "c": 8.731}, "sites": [["Co", "1a", 0, 0, 0], ["Cr", "1b", 0, 0, 0.5], ["O", "2d", "1/3", "2/3", 0.1066], ["O", "2d", "1/3", "2/3", 0.3811], ["H", "2d", "1/3", "2/3", 0.243]]}}, "values": {"formation_energy_eV_per_atom": -1.537, "energy_above_hull_meV_per_atom": 24, "band_gap_eV": 2.24, "gap_is_direct": false, "least_direct_gap_eV": 2.27, "density_g_per_cm3": 4.58, "volume_Å3_per_atom": 8.02, "magnetic_order": "antiferromagnetic", "kind_of_order_is_decided_in_this_method": true, "net_moment_μB_per_formula_unit": 0.0, "dimensions_of_bonding": 3, "is_polar": false, "nearest_neighbours_Å": {"O–H": 1.19, "Co–O": 1.92, "Cr–O": 1.97}, "neighbours": {"Co": "6 O at 1.92 Å [CoO₆ octahedron, angles 82 to 98°]", "Cr": "6 O at 1.97 Å [CrO₆ octahedron, angles 85 to 95°]", "O1": "1 H at 1.19 Å and 3 Co at 1.92 Å", "O2": "1 H at 1.21 Å and 3 Cr at 1.97 Å", "H": "2 O at 1.19 and 1.21 Å (180° apart)"}, "shortest_distances_of_other_pairs_Å": {"Co–Co": 2.91, "Cr–Cr": 2.91}, "lowest_mixture_of_other_formulas": [{"formula": "Cr(OH)3", "space_group": "R-3", "share_of_atoms": 0.583, "formation_energy_eV_per_atom": -1.577, "structure_is_by_analogy": true}, {"formula": "Co3O4", "space_group": "Fd-3m", "share_of_atoms": 0.292, "formation_energy_eV_per_atom": -1.309, "structure_is_from": "the Materials Project"}, {"formula": "CrO2", "space_group": "P4_2/mnm", "share_of_atoms": 0.125, "formation_energy_eV_per_atom": -2.077, "structure_is_from": "the Materials Project"}], "energy_above_that_mixture_meV_per_atom": 24}, "notes_on_the_results": {"notes": ["A non-collinear magnetic order, of which none was calculated, is likely to be lower.", "In its magnetic order, a distortion strains the crystal by up to 0.2% and shifts atoms by up to 0.02 Å, which is averaged out in the structure that is given.", "Occupations of the d shells' natural orbitals, out of 1 for each spin, with U = 2.3 eV on Co and 1 eV on Cr: Co, 0.99 × 3, 0.33, 0.32 in both spins; Cr, majority 0.98 × 3, 0.31, 0.30 and minority 0.25, 0.24, 0.09 × 2, 0.08."]}, "run_times": {"relaxation_and_ground_state": ["The learned potential PET-OMat, first guess at the structure, which DFT may not use (8 atoms): 8 s on 4 vCPUs (AMD EPYC).", "r²SCAN+U single point, 15 runs: from 5 s (8 atoms, 147 k-points, light settings) to 36 s (16 atoms, 96 k-points, spin-polarised, light settings) on 4 vCPUs (Intel Xeon), summing to 3.8 min.", "r²SCAN+U single point, 9 runs (spin-polarised): from 7 s (32 atoms, 36 k-points, light settings) to 90 s (32 atoms, 240 k-points) on 16 vCPUs, summing to 4.0 min.", "r²SCAN+U search for the lowest filling of the orbitals, 2 runs (8 atoms, 50 k-points, spin-polarised, light settings): 2.1 to 5.9 min each on 4 vCPUs (Intel Xeon).", "r²SCAN+U relaxation (8 atoms, 144 k-points, spin-polarised, 6 steps): 20 s on 4 vCPUs (Intel Xeon).", "r²SCAN+U relaxation, 2 runs (spin-polarised): 12 s (16 atoms, 72 k-points, 7 steps) and 27 s (32 atoms, 36 k-points, 6 steps) on 16 vCPUs (Intel Xeon).", "r²SCAN+U single point with band energies, 3 runs (32 atoms, 240 k-points, spin-polarised): from 52 s (bands at 51 k-points) to 85 s (bands at 61 k-points) on 16 vCPUs (Intel Xeon), summing to 3.4 min.", "Together these used 3.0 vCPU-hours."]}}